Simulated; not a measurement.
{"formula": "Sc2Ni2Cu", "space_group": "Immm", "property": "relaxed structure and formation energy", "method": {"name": "r²SCAN", "program": "dft", "known_error": "On alloys and other crystals with few anions or none in our tests, it missed measured formation enthalpies by 0.05 eV per atom and volumes by 1.5% on average. Its competing phases and elements may have used one too. Put on one zero, their energies agreed within 0.13 meV per atom in nine of ten, but about one magnetic run in fifty ended in another state."}, "notes": ["A learned potential took the relaxation's first steps, and DFT finished it. No distortion of lower symmetry was looked for, except any that an order of spins or orbitals brings, so the crystal may be unstable against one.", "The hull is built from a list of measured and predicted phases of these elements, in the same method. Most of those were relaxed by a learned potential and then loosely by DFT, which in a few left the potential's cell as it was.", "In our tests the cohesive energies of 22 transition metals missed by 0.4 eV per atom on average, and a compound carries its elements' errors in proportion.", "The states at the Fermi level are averaged over about 0.1 eV.", "The formation energy is relative to hcp Sc (ferromagnetic in r²SCAN, unlike the real metal; the moments lower it by about 40 meV per atom), ferromagnetic fcc Ni and fcc Cu.", "Our list of phases has no other structure of this formula, so none was compared."], "values": {"formation_energy_eV_per_atom": -0.405, "energy_above_hull_meV_per_atom": 1, "cohesive_energy_eV_per_atom": 4.66, "band_gap_eV": 0.0, "states_at_fermi_level_per_eV_per_atom": 0.6, "unenhanced_sommerfeld_coefficient_mJ_per_K2_per_mol_of_atoms": 1.42, "density_g_per_cm3": 5.91, "volume_Å3_per_atom": 15.22, "magnetic_order": "none", "dimensions_of_bonding": 3, "is_polar": false, "nearest_neighbours_Å": {"Ni–Ni": 2.34, "Ni–Cu": 2.43, "Sc–Ni": 2.6}, "neighbours": {"Sc": "6 Ni (2 at 2.60 and 4 at 2.77 Å), 4 Cu (2 at 2.97 and 2 at 2.98 Å) and 5 Sc (1 at 3.05 and 4 at 3.32 Å)", "Ni": "2 Ni at 2.34 and 2.77 Å, 2 Cu at 2.43 Å and 6 Sc (2 at 2.60 and 4 at 2.77 Å)", "Cu": "4 Ni at 2.43 Å and 8 Sc (4 at 2.97 and 4 at 2.98 Å) [distorted icosahedron]"}, "shortest_distances_of_other_pairs_Å": {"Cu–Cu": 4.0}, "lowest_mixture_of_other_formulas": [{"formula": "ScNi", "space_group": "Pm-3m", "share_of_atoms": 0.4, "formation_energy_eV_per_atom": -0.466, "structure_is_from": "the Materials Project"}, {"formula": "Sc2Ni3Cu", "space_group": "P6_3/mmc", "share_of_atoms": 0.4, "formation_energy_eV_per_atom": -0.428, "structure_is_from": "Alexandria"}, {"formula": "ScCu2", "space_group": "I4/mmm", "share_of_atoms": 0.2, "formation_energy_eV_per_atom": -0.245, "structure_is_from": "the Materials Project"}], "energy_above_that_mixture_meV_per_atom": 1}, "structure": {"cell": {"a": 3.999, "b": 5.115, "c": 7.441}, "sites": [["Sc", "4i", 0, 0, 0.2951], ["Ni", "4g", 0, 0.2708, 0], ["Cu", "2b", 0, 0.5, 0.5]], "relaxed_in": "r²SCAN", "before_relaxation": {"source": "a calculated one from the Alexandria database", "space_group": "Immm", "cell": {"a": 4.026, "b": 5.168, "c": 7.498}, "sites": [["Sc", "4i", 0, 0, 0.2949], ["Ni", "4g", 0, 0.2717, 0], ["Cu", "2b", 0, 0.5, 0.5]]}}, "notes_on_the_results": {"notes": ["The relaxed crystal is itself among the listed phases, one from Alexandria.", "No lower state came from starting with parallel or opposed spins."]}, "run_times": {"relaxation_and_ground_state": ["The learned potential PET-OMat, first guess at the structure, which DFT may not use (5 atoms): 10 s on 4 vCPUs (AMD EPYC).", "r²SCAN single point, 9 runs: from 13 s (5 atoms, 144 k-points, spin-polarised) to 41 s (10 atoms, 288 k-points, spin-polarised, light settings) on 4 vCPUs (AMD EPYC), summing to 3.3 min.", "r²SCAN single point, 2 runs (10 atoms, 288 k-points, spin-polarised, light settings): 13 to 15 s each on 16 vCPUs (AMD EPYC).", "r²SCAN relaxation (5 atoms, 576 k-points, 5 steps): 21 s on 4 vCPUs (AMD EPYC).", "r²SCAN relaxation (5 atoms, 1,200 k-points, 4 steps): 12 s on 16 vCPUs (AMD EPYC).", "r²SCAN single point with band energies (5 atoms, 576 k-points, bands at 514 k-points): 20 s on 4 vCPUs (AMD EPYC).", "Together these used 27 vCPU-minutes."]}}